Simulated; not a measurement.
{"formula": "C13H13AgN4O3S", "space_group": "P-1", "property": "spin–orbit splittings at the band edges", "method": {"name": "r²SCAN with spin–orbit coupling", "program": "dft", "known_error": "In our tests on 11 semiconductors with no atom heavier than tellurium, r²SCAN's split-off energies were typically 5% under the measured ones (in Carrier and Wei, arXiv:cond-mat/0403409), while its gaps are usually too narrow, and its spin splittings have had only one test against measurement (Sakano et al., arXiv:1205.3005)."}, "notes": ["The bands, and so the gap, were made self-consistent with spin–orbit coupling, with no atom moved.", "The crystal has an inversion, which with time reversal keeps every level twofold, so no band's spins are split.", "Coordinates of k are in the reciprocal axes of the conventional cell.", "The remaining notes are on the crystal's structure and ground state.", "r²SCAN+rVV10 puts Cu's and Ag's filled d levels too high, so such a compound's gap is typically 0.6 to 1.1 eV too narrow, and can close."], "values": {"r²SCAN_gap_without_the_coupling_eV": 1.85, "r²SCAN_gap_with_the_coupling_eV": 1.83, "valence_top_at": "zone-boundary point k = (0.5, 0, 0)", "conduction_bottom_at": "zone-boundary point k = (0.5, 0, −0.5)", "valence_spin_splitting_meV": 0, "valence_spin_splitting_coefficient_α_eV_Å": 0, "conduction_spin_splitting_meV": 0, "conduction_spin_splitting_coefficient_α_eV_Å": 0}, "structure": {"cell": {"a": 7.561, "b": 9.616, "c": 9.992, "alpha": 100.94, "beta": 90.21, "gamma": 104.96}, "sites": [["Ag", "2i", 0.1649, 0.0363, 0.4192], ["C", "2i", 0.0067, 0.2512, 0.1043], ["C", "2i", 0.0199, 0.1562, 0.192], ["C", "2i", 0.1183, 0.3948, 0.135], ["C", "2i", 0.1194, 0.7985, 0.0155], ["C", "2i", 0.1769, 0.7397, 0.4898], ["C", "2i", 0.2098, 0.6461, 0.5709], ["C", "2i", 0.2351, 0.4384, 0.2514], ["C", "2i", 0.2385, 0.3379, 0.3333], ["C", "2i", 0.3276, 0.7034, 0.6858], ["C", "2i", 0.3748, 0.9403, 0.6274], ["C", "2i", 0.4046, 0.2988, 0.881], ["C", "2i", 0.4155, 0.8533, 0.7142], ["C", "2i", 0.4567, 0.0862, 0.1683], ["O", "2i", 0.1235, 0.1453, 0.7207], ["O", "2i", 0.1618, 0.4094, 0.787], ["O", "2i", 0.3674, 0.3139, 0.6267], ["N", "2i", 0.1329, 0.1985, 0.3034], ["N", "2i", 0.2369, 0.9247, 0.0328], ["N", "2i", 0.2561, 0.8852, 0.5195], ["N", "2i", 0.3478, 0.9561, 0.1507], ["H", "2i", 0.0623, 0.9567, 0.8285], ["H", "2i", 0.0835, 0.7002, 0.3997], ["H", "2i", 0.1132, 0.4695, 0.0673], ["H", "2i", 0.1105, 0.7274, 0.0899], ["H", "2i", 0.1433, 0.5298, 0.5464], ["H", "2i", 0.323, 0.2724, 0.9667], ["H", "2i", 0.3248, 0.5484, 0.2804], ["H", "2i", 0.3261, 0.3665, 0.4259], ["H", "2i", 0.3495, 0.6314, 0.752], ["H", "2i", 0.437, 0.0575, 0.6465], ["H", "2i", 0.4508, 0.1567, 0.0957], ["H", "2i", 0.484, 0.2192, 0.8505], ["H", "2i", 0.4953, 0.4094, 0.9079], ["S", "2i", 0.2522, 0.2923, 0.7426]], "relaxed_in": "r²SCAN+rVV10", "starting_structure": "a measured one from the Crystallography Open Database"}, "ground_state": {"method": "r²SCAN+rVV10", "program": "dft", "energy_above_hull_meV_per_atom": 281, "magnetic_order": "none"}, "notes_on_the_results": {"notes": ["Without the coupling, neither edge is a threefold level that lies clear of the other bands, so no split-off energy is given."]}, "run_times": {"this_property": ["r²SCAN single point, 2 runs (70 atoms): 11 s (18 k-points) and 23 s (60 k-points) on 16 vCPUs (AMD EPYC).", "r²SCAN single point with band energies, 3 runs (70 atoms, 18 k-points): from 18 s (bands at 15 k-points) to 32 s (bands at 80 k-points) on 16 vCPUs (AMD EPYC), summing to 73 s.", "r²SCAN+SOC single point with band energies (70 atoms, 18 k-points, with a search for the band edges over many further k-points): 37 s on 16 vCPUs (AMD EPYC).", "Together these used 38 vCPU-minutes."]}}